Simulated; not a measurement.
{"material": "amorphous SiO₂/largely crystalline HfO₂ with an oxide layer of 50% P and 50% Zr", "family": "dipole layers between amorphous silica and largely crystalline hafnia", "design": {"dopant": "Zr", "codopant": "P", "share": 50}, "added_cations_1e14_per_cm2": {"P": 3.63, "Zr": 3.63}, "method": "Learned potentials made this structure. NEP89 quenched the two films, and PET-MAD relaxed them, and then, with every mass set to 25 u, melted the middle of the stack at 5000 K, held it at 3200 K for 4.5 ps, cooled it to 1400 K in 9 ps and then to 100 K, and relaxed it. r²SCAN at 500 eV (PAW, Γ point, dipole correction) then relaxed it for up to 12 steps, towards 0.12 eV/Å. Atoms tagged 0 stayed where the potentials put them, and those tagged 2 moved as one body. The undoped stacks' and crystalline oxides' values were calculated beforehand in the DFT code, with the same PAW files. A threshold shift is the vacuum step of a blank, which is the same stack with a layer of HfO₂, less this stack's. In trials with P alone, no chain of bonds joined the silica to the hafnia in 3 of 16 cells. The shift of such a cell is that of two separate faces with the oxide between them, and not of a bonded gate stack.", "check_against_measurements": "This method missed its check: for six elements, differences between mean shifts were 0.32 V off, where 0.25 was allowed and predicting no change gives 0.44. That supports a large change's direction, and not its size. The other quantities are unchecked. No measured shift was compared for P. No measured shift was compared for Zr.", "limits": "There is no silicon channel, gate metal or fixed charge, and the layer was put at the interface by hand. The potentials have no explicit long-range electrostatics. PET-MAD's energies favour large dipoles more than r²SCAN's do, so it probably exaggerates differences between layers. The slab's free faces can set its gap. The melt's height is fixed by an assumed volume for each oxide, which the added thickness mostly repeats.", "note": "This is one small glass. Its step scatters from glass to glass by 0.6 to 1.2 V, depending on the layer, so only the mean of many is a prediction. A state's shares are as the DFT code divides it among the atoms, and another division would give other shares.", "zero_of_the_shifts": "The blank only adds HfO₂ to HfO₂, which should shift nothing, yet its vacuum step lies 0.26 ± 0.05 V from that of the stack with no layer, for an unknown cause. So the zero of these shifts is unsure by about that much, and those from the blank were mostly more negative than the measured ones.", "threshold_shift_of_all_cells_V": {"mean": -0.347, "standard_error": 0.082, "cells": 127, "mean_from_the_stack_with_no_layer": -0.082}, "r2SCAN": {"vacuum_step_hafnia_less_silica_eV": -1.637, "slab_gap_eV": 3.515, "highest_filled_state_shares": {"Si": 0.0, "O": 0.95, "Hf": 0.0, "Zr": 0.0, "P": 0.05}, "lowest_empty_state_shares": {"Si": 0.0, "O": 0.39, "Hf": 0.61, "Zr": 0.0, "P": 0.0}, "threshold_shift_V": 0.097, "largest_force_left_eV_per_angstrom": 0.118, "dopants": {"P": {"effective_coordination_number": 3.88, "oxygen_bond_angstrom": 1.539, "share_of_its_oxygens_on_Si": 0.38, "share_of_its_oxygens_on_Hf": 0.31}, "Zr": {"effective_coordination_number": 4.52, "oxygen_bond_angstrom": 2.027, "share_of_its_oxygens_on_Si": 0.38, "share_of_its_oxygens_on_Hf": 0.25}}, "Si_O_Si_bridges": 42, "oxygens_on_one_Si": 12, "O_O_bonds": 0}, "structure_from_the_learned_potentials": {"cell_angstrom": [10.5, 10.5, 30.0], "elements": "Si O Si O O O O Si Si Si O Si Si O O O O O Si O O O Si Si O O Si O O Si Si O Si O O O O O Si O O Si O O O O O Si Si O O O O Si Si O O O O O O Si Si O O O O Si O Si O O O Hf Hf O Hf Hf O Hf Hf O O O O O O O O O Hf Hf Hf O O O O O O O Hf Hf Hf Hf O O O O Hf O O O Hf O O Hf O O O O O Hf O O O O O Hf O O O O Hf O Hf Hf Hf Hf O O O O O Hf O O Zr O Zr O O O O O P P O O P Zr O O O O O P O Zr O O", "tags": "11111001000011011001110101010110000100111000010100101100000111001011101122211121121121111122211112121112121211111212221211212212111211111211122111111111111111111111111111", "positions_angstrom": [[6.31, 6.428, 9.706], [5.318, 3.637, 12.668], [1.245, 3.295, 10.712], [5.56, 9.382, 18.728], [7.019, 0.678, 9.374], [4.228, 0.771, 6.02], [3.615, 0.023, 8.375], [0.537, 7.041, 10.002], [8.544, 1.323, 6.136], [1.654, 8.799, 6.641], [7.317, 7.693, 6.118], [6.32, 3.353, 6.173], [10.008, 5.275, 12.168], [7.9, 3.127, 9.631], [10.498, 6.438, 8.562], [0.943, 4.515, 11.841], [0.509, 8.572, 10.448], [3.289, 8.769, 6.472], [4.272, 9.977, 6.99], [6.916, 7.574, 10.678], [8.264, 0.322, 13.983], [9.977, 5.743, 13.674], [1.027, 1.058, 5.852], [6.612, 2.245, 9.163], [3.034, 5.487, 8.037], [5.4, 2.62, 10.197], [7.544, 6.204, 6.76], [2.108, 6.656, 10.165], [8.376, 9.32, 8.001], [8.446, 7.75, 17.151], [8.776, 2.943, 10.982], [3.107, 3.1, 7.147], [0.102, 6.146, 6.982], [7.594, 2.522, 5.588], [7.888, 10.376, 5.721], [8.092, 1.77, 11.846], [9.104, 5.886, 6.453], [1.35, 9.315, 8.182], [5.166, 3.986, 11.031], [9.518, 0.07, 10.113], [2.335, 2.566, 11.616], [2.081, 4.222, 7.682], [1.308, 1.248, 7.457], [0.946, 4.78, 6.674], [2.177, 1.953, 5.074], [1.587, 0.483, 10.092], [8.712, 1.345, 7.781], [6.291, 8.409, 11.897], [7.343, 9.203, 6.721], [6.665, 4.953, 6.18], [5.888, 1.22, 13.087], [1.139, 9.95, 5.594], [4.617, 8.367, 11.924], [3.409, 5.937, 9.559], [8.544, 0.18, 8.905], [5.803, 9.532, 7.112], [6.145, 2.661, 7.651], [0.892, 7.412, 6.332], [7.179, 6.339, 8.339], [10.289, 2.577, 10.577], [1.539, 3.74, 9.164], [7.364, 0.635, 12.703], [2.012, 0.276, 8.569], [4.918, 3.121, 5.336], [3.782, 4.723, 10.611], [10.025, 1.533, 5.492], [0.33, 10.354, 12.401], [0.403, 10.113, 10.831], [6.292, 5.073, 10.604], [3.613, 2.255, 5.846], [4.762, 6.817, 9.376], [7.054, 9.813, 11.847], [2.035, 9.686, 23.078], [9.042, 8.015, 24.208], [0.302, 5.578, 22.599], [2.344, 3.839, 19.545], [9.04, 2.645, 21.969], [8.922, 2.68, 17.599], [9.051, 4.589, 23.105], [3.837, 5.134, 19.016], [5.581, 7.713, 20.33], [7.292, 6.77, 24.336], [5.6, 1.393, 20.042], [7.374, 1.189, 21.811], [5.54, 1.623, 23.782], [0.177, 6.313, 20.642], [0.912, 10.194, 17.924], [8.636, 7.242, 18.681], [6.845, 3.524, 17.688], [5.472, 10.392, 16.494], [3.783, 0.288, 23.615], [7.284, 0.287, 23.626], [5.539, 8.024, 24.201], [3.655, 8.962, 20.298], [3.757, 3.571, 21.812], [2.072, 6.401, 18.915], [0.516, 8.972, 20.52], [3.794, 9.21, 24.918], [9.064, 9.829, 19.415], [9.042, 1.619, 23.798], [0.172, 0.6, 19.702], [2.129, 2.906, 17.334], [3.878, 0.455, 19.74], [3.802, 5.582, 22.598], [3.846, 6.366, 20.728], [2.041, 1.623, 23.78], [7.298, 6.341, 20.716], [2.031, 7.116, 22.401], [7.022, 4.812, 19.284], [3.857, 1.087, 21.758], [0.186, 1.176, 21.785], [7.161, 8.958, 20.735], [2.052, 2.596, 21.899], [5.552, 4.596, 23.095], [8.94, 1.792, 19.971], [0.281, 0.285, 23.625], [5.532, 7.115, 22.395], [3.792, 6.768, 24.338], [6.95, 8.387, 16.905], [0.288, 9.205, 24.926], [7.39, 1.119, 17.87], [7.39, 0.384, 19.81], [7.281, 9.208, 24.926], [8.753, 6.523, 16.208], [2.051, 4.593, 23.096], [0.292, 6.764, 24.345], [7.37, 3.745, 21.332], [7.307, 5.58, 22.598], [0.298, 3.709, 21.336], [9.264, 3.69, 16.024], [5.638, 6.344, 18.806], [5.541, 9.688, 23.066], [5.722, 1.899, 17.003], [0.881, 4.583, 17.318], [0.546, 4.766, 19.274], [9.065, 8.033, 20.448], [5.546, 2.691, 21.831], [2.038, 8.018, 24.206], [3.899, 1.734, 17.936], [9.721, 0.904, 16.437], [2.09, 1.216, 20.108], [9.045, 7.112, 22.4], [9.036, 9.682, 23.08], [2.034, 7.695, 20.428], [1.842, 2.31, 15.582], [4.202, 9.391, 14.254], [10.31, 5.416, 15.599], [3.56, 4.642, 17.078], [2.948, 6.289, 15.743], [5.292, 4.01, 19.912], [9.5, 8.951, 16.864], [4.44, 8.033, 16.834], [0.752, 9.874, 15.37], [3.931, 6.879, 13.996], [0.021, 10.094, 16.685], [5.151, 2.424, 13.685], [0.383, 2.324, 18.411], [6.229, 7.872, 13.477], [4.617, 8.184, 13.548], [1.94, 3.167, 13.601], [9.04, 4.334, 18.96], [2.001, 4.89, 14.649], [9.98, 6.422, 11.049], [1.234, 6.946, 16.046], [0.104, 2.48, 13.583], [5.535, 9.015, 17.157], [8.766, 4.285, 11.863], [10.212, 0.676, 14.1], [3.704, 2.104, 13.811], [5.74, 2.698, 15.085]]}, "structure_after_r2SCAN": {"cell_angstrom": [10.5, 10.5, 30.0], "elements": "Si O Si O O O O Si Si Si O Si Si O O O O O Si O O O Si Si O O Si O O Si Si O Si O O O O O Si O O Si O O O O O Si Si O O O O Si Si O O O O O O Si Si O O O O Si O Si O O O Hf Hf O Hf Hf O Hf Hf O O O O O O O O O Hf Hf Hf O O O O O O O Hf Hf Hf Hf O O O O Hf O O O Hf O O Hf O O O O O Hf O O O O O Hf O O O O Hf O Hf Hf Hf Hf O O O O O Hf O O Zr O Zr O O O O O P P O O P Zr O O O O O P O Zr O O", "tags": "11111001000011011001110101010110000100111000010100101100000111001011101122211121121121111122211112121112121211111212221211212212111211111211122111111111111111111111111111", "positions_angstrom": [[6.304, 6.495, 9.683], [5.355, 3.761, 12.614], [1.235, 3.345, 10.71], [5.585, 9.657, 18.576], [7.028, 0.702, 9.383], [4.228, 0.771, 6.02], [3.615, 0.023, 8.375], [0.543, 7.098, 9.972], [8.544, 1.323, 6.136], [1.654, 8.799, 6.641], [7.317, 7.693, 6.118], [6.32, 3.353, 6.173], [9.98, 5.368, 12.095], [7.911, 3.17, 9.589], [10.498, 6.438, 8.562], [0.918, 4.607, 11.789], [0.554, 8.619, 10.466], [3.289, 8.769, 6.472], [4.272, 9.977, 6.99], [6.904, 7.661, 10.639], [8.202, 0.451, 13.981], [9.931, 5.908, 13.576], [1.027, 1.058, 5.852], [6.626, 2.268, 9.154], [3.034, 5.487, 8.037], [5.419, 2.676, 10.183], [7.544, 6.204, 6.76], [2.111, 6.703, 10.137], [8.376, 9.32, 8.001], [8.42, 8.069, 17.001], [8.774, 3.013, 10.947], [3.107, 3.1, 7.147], [0.102, 6.146, 6.982], [7.594, 2.522, 5.588], [7.888, 10.376, 5.721], [8.088, 1.858, 11.83], [9.104, 5.886, 6.453], [1.35, 9.315, 8.182], [5.183, 4.057, 10.981], [9.522, 0.089, 10.108], [2.321, 2.647, 11.647], [2.081, 4.222, 7.682], [1.308, 1.248, 7.457], [0.946, 4.78, 6.674], [2.177, 1.953, 5.074], [1.593, 0.53, 10.086], [8.712, 1.345, 7.781], [6.28, 8.532, 11.83], [7.343, 9.203, 6.721], [6.665, 4.953, 6.18], [5.843, 1.337, 13.025], [1.139, 9.95, 5.594], [4.611, 8.543, 11.826], [3.411, 5.984, 9.533], [8.544, 0.18, 8.905], [5.803, 9.532, 7.112], [6.145, 2.661, 7.651], [0.892, 7.412, 6.332], [7.179, 6.339, 8.339], [10.286, 2.623, 10.574], [1.547, 3.742, 9.16], [7.327, 0.738, 12.676], [2.012, 0.276, 8.569], [4.918, 3.121, 5.336], [3.789, 4.778, 10.586], [10.025, 1.533, 5.492], [0.306, 10.452, 12.38], [0.413, 10.161, 10.822], [6.306, 5.144, 10.574], [3.613, 2.255, 5.846], [4.756, 6.873, 9.346], [7.065, 9.921, 11.802], [2.03, 10.103, 22.936], [9.036, 8.432, 24.067], [0.297, 5.995, 22.458], [2.34, 4.194, 19.478], [9.034, 3.046, 21.828], [8.915, 2.978, 17.5], [9.046, 5.006, 22.964], [3.833, 5.487, 18.891], [5.588, 8.07, 20.168], [7.287, 7.187, 24.194], [5.6, 1.737, 19.894], [7.366, 1.59, 21.676], [5.534, 2.039, 23.641], [0.167, 6.704, 20.494], [0.942, 10.488, 17.85], [8.552, 7.591, 18.548], [6.839, 3.823, 17.608], [5.423, 10.7, 16.372], [3.777, 0.704, 23.474], [7.278, 0.703, 23.485], [5.534, 8.44, 24.06], [3.65, 9.338, 20.163], [3.758, 3.977, 21.716], [2.08, 6.751, 18.777], [0.514, 9.344, 20.405], [3.789, 9.626, 24.777], [9.064, 10.188, 19.285], [9.037, 2.035, 23.657], [0.169, 0.952, 19.595], [2.128, 3.206, 17.264], [3.862, 0.821, 19.614], [3.797, 5.998, 22.457], [3.846, 6.756, 20.582], [2.036, 2.039, 23.639], [7.286, 6.72, 20.574], [2.025, 7.533, 22.26], [7.03, 5.155, 19.155], [3.856, 1.501, 21.613], [0.178, 1.576, 21.646], [7.156, 9.327, 20.624], [2.059, 3.006, 21.732], [5.547, 5.012, 22.954], [8.923, 2.151, 19.832], [0.276, 0.702, 23.484], [5.527, 7.532, 22.254], [3.786, 7.185, 24.197], [6.942, 8.715, 16.694], [0.282, 9.622, 24.785], [7.385, 1.411, 17.741], [7.389, 0.735, 19.699], [7.276, 9.624, 24.785], [8.742, 6.829, 16.08], [2.046, 5.01, 22.955], [0.287, 7.181, 24.203], [7.372, 4.14, 21.188], [7.302, 5.996, 22.456], [0.283, 4.109, 21.206], [9.264, 3.966, 15.929], [5.63, 6.668, 18.664], [5.535, 10.104, 22.925], [5.727, 2.188, 16.908], [0.894, 4.905, 17.217], [0.54, 5.13, 19.15], [9.052, 8.397, 20.296], [5.535, 3.088, 21.677], [2.033, 8.435, 24.065], [3.892, 2.056, 17.832], [9.723, 1.172, 16.379], [2.088, 1.577, 19.979], [9.039, 7.528, 22.259], [9.03, 10.099, 22.939], [2.035, 8.077, 20.276], [1.821, 2.535, 15.556], [4.157, 9.562, 14.146], [10.29, 5.694, 15.493], [3.56, 4.925, 16.982], [2.906, 6.537, 15.61], [5.283, 4.362, 19.802], [9.53, 9.231, 16.789], [4.435, 8.315, 16.71], [0.786, 10.145, 15.315], [3.881, 7.052, 13.859], [0.044, 10.38, 16.62], [5.186, 2.579, 13.641], [0.376, 2.65, 18.311], [6.187, 8.022, 13.415], [4.581, 8.356, 13.444], [1.922, 3.33, 13.59], [9.044, 4.688, 18.83], [1.961, 5.103, 14.574], [9.938, 6.509, 10.984], [1.197, 7.232, 15.877], [0.086, 2.632, 13.553], [5.521, 9.31, 17.005], [8.753, 4.361, 11.813], [10.157, 0.826, 14.022], [3.74, 2.344, 13.886], [5.882, 2.887, 14.981]]}, "run_times": ["melt and quench of 2 cells with the learned potential PET-MAD, 64 runs (170 atoms): 2,089 to 5,265 s each on 4 vCPUs (AMD EPYC, Intel Xeon).", "r²SCAN relaxation, 128 runs (170 atoms): 126 to 1,198 s each on 16 vCPUs (AMD EPYC, Intel Xeon).", "HSE06 single point, 4 runs (170 atoms): 763 to 935 s each on 16 vCPUs (Intel Xeon)."]}